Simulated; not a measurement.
{"material": "amorphous Ni₇₈B₂₂", "nominal_atomic_percent": {"B": 22.0, "Ni": 78.0}, "how_its_cells_were_made": "The learned potential PET-MAD-S 1.6 cooled 6 melts of about 100 atoms (starting temperature 2400 to 2600 K) at 66 to 72 K/ps, with its pressure corrected to DFT's, to 45% of their starting temperature, and then to 300 K in a few ps. VASP, in r²SCAN at one k-point, with collinear spin from a ferromagnetic start, then relaxed each glass's atoms and volume at 0 K. So fast a quench leaves more disorder than a real glass has, and the composition may really crystallise or unmix.", "cell": "Number 2 of 6. One cell's values scatter about the glass's.", "atoms_in_the_cell": {"B": 22, "Ni": 78}, "structure": {"method": "A learned potential's quench, relaxed in r²SCAN by VASP.", "cubic_cell_side_angstrom": 9.84, "positions_angstrom": {"B": [[4.72, 1.69, 7.58], [5.97, 3.08, 0.92], [4.91, 6.47, 7.5], [9.53, 9.41, 4.55], [8.27, 9.06, 1.03], [7.22, 0.94, 6.06], [5.56, 0.44, 3.68], [2.24, 9.45, 6.1], [9.67, 4.98, 2.28], [4.39, 8.89, 9.61], [7.12, 7.33, 4.18], [1.48, 4.88, 5.89], [2.16, 4.02, 9.65], [1.47, 6.95, 9.52], [7.44, 2.54, 2.07], [3.35, 1.27, 1.36], [4.15, 6.38, 4.45], [0.84, 1.91, 2.49], [9.5, 1.78, 9.34], [7.75, 4.2, 6.86], [7.56, 7.94, 8.47], [6.64, 6.34, 1.3]], "Ni": [[5.76, 6.15, 3.18], [5.76, 3.15, 8.77], [9.26, 8.6, 2.76], [2.24, 5.9, 4.24], [5.08, 4.56, 4.92], [7.79, 8.94, 6.72], [0.03, 5.39, 4.39], [3.49, 0.07, 4.15], [7.41, 5.26, 4.99], [1.08, 2.93, 6.44], [8.13, 4.69, 8.7], [5.08, 1.84, 2.29], [5.69, 8.25, 7.68], [3.77, 4.72, 2.9], [9.06, 1.29, 3.44], [5.26, 8.36, 3.96], [9.37, 3.13, 1.23], [1.3, 6.85, 6.24], [7.7, 6.53, 7.07], [3.85, 9.72, 7.72], [5.4, 0.23, 5.8], [2.76, 2.23, 2.98], [0.34, 8.97, 6.43], [8.23, 7.16, 0.38], [7.44, 9.38, 4.4], [1.3, 0.87, 4.59], [7.47, 1.89, 0.14], [5.72, 6.86, 5.65], [0.95, 0.98, 7.97], [5.21, 4.98, 0.94], [3.58, 8.04, 5.84], [6.37, 2.71, 6.33], [0.49, 3.45, 8.71], [4.87, 1.13, 9.75], [8.4, 2.33, 7.73], [8.38, 3.82, 3.27], [0.22, 5.44, 0.3], [3.66, 7.23, 8.7], [2.83, 5.69, 0.74], [3.34, 7.49, 2.97], [1.45, 8.31, 4.3], [9.62, 7.21, 8.23], [7.08, 0.56, 2.1], [1.75, 5.49, 8.2], [1.6, 4.17, 2.04], [8.71, 9.69, 8.85], [2.64, 8.04, 0.86], [9.59, 5.05, 6.84], [6.9, 1.92, 4.14], [7.53, 4.56, 1.08], [1.8, 8.46, 8.12], [9.49, 0.74, 1.17], [4.16, 3.4, 6.77], [2.93, 2.42, 8.47], [3.74, 3.23, 0.81], [3.46, 5.69, 6.36], [8.24, 6.25, 2.77], [4.48, 9.46, 1.86], [4.88, 7.31, 1.04], [4.6, 2.25, 4.57], [6.26, 6.33, 9.08], [4.03, 4.84, 8.66], [2.77, 3.71, 4.92], [6.48, 9.06, 0.0], [2.61, 0.21, 9.69], [8.65, 3.24, 5.46], [0.42, 8.46, 0.48], [2.99, 1.45, 6.18], [6.46, 0.81, 7.94], [0.94, 6.73, 2.32], [9.12, 1.06, 5.88], [0.72, 3.14, 4.04], [8.89, 7.45, 5.02], [5.96, 4.9, 7.13], [6.05, 3.83, 2.91], [1.59, 2.13, 0.63], [6.86, 8.1, 2.24], [1.8, 0.03, 2.24]]}}, "density": {"method": "The volume that VASP's r²SCAN gave after the learned potential's quench.", "known_error": "Against 31 measured amorphous metals it was 3% high on average, and its root-mean-square error in a change was 9%.", "g_per_cm3": 8.39}}